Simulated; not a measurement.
{"material": "amorphous Si₀.₈Zr₀.₂O₂ on monolayer MoS₂", "family": "amorphous insulators on monolayer channels", "design": {"channel": "MoS2", "host": "Si", "guest": "Zr", "share": 0.2, "nitrogen": 0}, "what": "one periodic stack of amorphous Si₀.₈Zr₀.₂O₂ and monolayer MoS₂, with two interfaces", "formula": "Mo12Zr8H8O84S24Si32", "method": "A stack is periodic, with one perfect trigonal prismatic sheet of 12 formula units between the two faces of a film of the insulator. The film was melted and quenched alone by the learned potential PET-MAD, with every mass set to 25 u, and four hydrogens on each face, which extra anions balance (two H₂O in an oxide). Restraints kept it within 21 Å, the anions apart, and each hydrogen on an anion near its face. That potential, with D3's dispersion, laid the sheet on the film and set the stack's height. Then r²SCAN+rVV10 relaxed its atoms for up to about eight steps at Γ, and r²SCAN at one other k-point lined up the sheet and the film's middle by the potentials at their atoms. The insulator's edges are medians over 6 cells of the glass alone, which PET-MAD quenched and r²SCAN relaxed. They are from PBE0 with 1/ε∞ of exact exchange, in one snapshot of PET-MAD's zero-point and 300 K vibrations. The sheet is cut from the 2H crystal, as r²SCAN+rVV10 relaxes that. Its edges are the free sheet's in HSE06, each moved as spin–orbit coupling moves r²SCAN's. The code is our DFT code, but for the crystal, the spin–orbit shifts and the glass's ε∞, which are VASP's.", "check_against_measurements": {"summary": "This method failed its check, against 20 barriers for holes by photoemission on MoS₂ and WS₂ of one or more layers. A change of insulator was 1.31 eV off (root mean square), where 0.5 was allowed and predicting no change gives 1.28. The values were 1.0 eV off, and the worst, one each of TiO₂ and ZnO, 2.5 eV. Three changes of channel on silica were 0.95 eV off, against 0.57. Six conduction edges by internal photoemission were from 0.4 eV too low to 1.4 eV too high. These figures are from before hydrogen was tethered to the anions in the melt. The channel's gap, which the barrier for electrons subtracts, is unchecked, as are the density, the permittivity and the bonds.", "properties": {}}, "caveats": ["The barriers rest on the dipoles of the film's faces, which the potential and the assumed amount of hydrogen set, and the standard errors leave that out. The potential feels no long-range field, and nothing keeps a film unpolarised. So a stack's barriers are for the film's middle, between faces whose own can differ by 2 eV. An insulator that is grown on a sheet may meet it quite differently, and its screening of the sheet's gap isn't included.", "A stack has a gap if r²SCAN gives it over 0.3 eV at its one k-point. The others are averaged in, and the mean is unsound if they are the majority.", "By our own rule, a cell is partly crystallised if its cations' strongest Bragg peak is over half a perfect crystal's. Glassy ones have 0.15 to 0.4 of it, and some lie between.", "The hybrid's gaps of these glasses can miss those of real films by about 2 eV either way. Silica's is 9.9 eV against a measured 8.9 (Afanas'ev and Stesmans, 2000).", "The quick quench leaves defects in some films, such as molecules of water, or silicon with under four anions."], "against_photoemission": "This very pair wasn't compared. In the check's SiO₂ on monolayer MoS₂, the insulator's conduction edge over the channel's valence edge is 1.41 eV above one group's measured value. In the check's SiO₂ on multilayer MoS₂, the insulator's conduction edge over the channel's valence edge is 0.97 eV above one group's measured value. This design may miss by another amount.", "this_stack": {"electron_barrier_ev": 3.072, "hole_barrier_ev": 3.821, "r2scan_gap_at_one_k_point_ev": 2.129}, "mean_of_all_stacks": {"electron_barrier_ev": 2.997, "hole_barrier_ev": 3.896, "percent_with_a_gap": 100.0}, "partly_crystallised": false, "strongest_bragg_peak_of_the_cations": 0.222, "closest_pair_across_without_hydrogen": {"atoms": "S–O", "angstrom": 3.11}, "hydrogens_on_no_anion": 0, "oxygens_with_two_or_more_hydrogens": 1, "silicons_with_under_four_anions": 0, "quench_ps": 14.1, "structure_from_learned_potential": {"lattice_angstrom": [[11.0, 0.0, 0.0], [-5.5, 9.526, 0.0], [0.0, 0.0, 26.625]], "sites_fractional": [["Mo", 0.1551, 0.6684, 0.0656], ["S", 0.8225, 0.3349, 0.0072], ["S", 0.8229, 0.3357, 0.124], ["Mo", 0.3217, 0.0021, 0.0659], ["S", 0.9891, 0.6686, 0.007], ["S", 0.9891, 0.6696, 0.1237], ["Mo", 0.1547, 0.1676, 0.0647], ["S", 0.821, 0.8345, 0.0074], ["S", 0.8227, 0.8358, 0.1239], ["Mo", 0.3216, 0.5035, 0.0648], ["S", 0.9884, 0.1688, 0.0068], ["S", 0.9898, 0.1692, 0.1235], ["Mo", 0.4879, 0.8347, 0.0661], ["S", 0.1548, 0.5026, 0.0068], ["S", 0.1556, 0.5023, 0.1237], ["Mo", 0.4889, 0.3348, 0.0649], ["S", 0.1563, 0.0016, 0.0068], ["S", 0.155, 0.0028, 0.1238], ["Mo", 0.6546, 0.6688, 0.0658], ["S", 0.3223, 0.3357, 0.0066], ["S", 0.3212, 0.336, 0.1216], ["Mo", 0.8226, 0.002, 0.0655], ["S", 0.489, 0.6701, 0.0071], ["S", 0.4874, 0.6681, 0.124], ["Mo", 0.6556, 0.1687, 0.0657], ["S", 0.3216, 0.8357, 0.0084], ["S", 0.3211, 0.8352, 0.1244], ["Mo", 0.8226, 0.5018, 0.0654], ["S", 0.4888, 0.1675, 0.0071], ["S", 0.4888, 0.1695, 0.124], ["Mo", 0.9892, 0.8357, 0.0652], ["S", 0.656, 0.5031, 0.0072], ["S", 0.655, 0.5015, 0.1237], ["Mo", 0.9894, 0.3358, 0.0653], ["S", 0.6549, 0.0015, 0.0076], ["S", 0.6559, 0.0023, 0.1242], ["Zr", 0.9975, 0.0552, 0.4937], ["Zr", 0.2012, 0.7141, 0.5821], ["Si", 0.2857, 0.0681, 0.8062], ["Si", 0.6884, 0.1279, 0.6361], ["O", 0.1223, 0.2541, 0.4745], ["O", 0.3723, 0.417, 0.5645], ["O", 0.4222, 0.1997, 0.5588], ["O", 0.7734, 0.2924, 0.2735], ["Si", 0.4853, 0.3639, 0.5754], ["Si", 0.4005, 0.3405, 0.6821], ["Si", 0.9871, 0.9284, 0.844], ["O", 0.3336, 0.9117, 0.5624], ["O", 0.1561, 0.0256, 0.845], ["Si", 0.8299, 0.2411, 0.4802], ["O", 0.8638, 0.564, 0.2355], ["O", 0.6526, 0.4352, 0.3013], ["O", 0.5823, 0.3349, 0.3937], ["Zr", 0.0541, 0.5786, 0.6937], ["Si", 0.4282, 0.0681, 0.5866], ["O", 0.8648, 0.9175, 0.4355], ["O", 0.4486, 0.0628, 0.4086], ["O", 0.5358, 0.7364, 0.309], ["O", 0.3111, 0.6025, 0.6188], ["Si", 0.888, 0.8552, 0.6008], ["O", 0.6483, 0.7846, 0.8045], ["O", 0.2409, 0.6105, 0.7115], ["O", 0.4163, 0.8653, 0.345], ["O", 0.5087, 0.3747, 0.6354], ["O", 0.4791, 0.8376, 0.4881], ["O", 0.9918, 0.8266, 0.2867], ["Zr", 0.1939, 0.987, 0.678], ["O", 0.9398, 0.7688, 0.8298], ["O", 0.6278, 0.4729, 0.8205], ["O", 0.223, 0.0026, 0.7517], ["O", 0.2596, 0.192, 0.6776], ["Si", 0.7521, 0.1644, 0.3105], ["O", 0.9503, 0.3281, 0.438], ["Si", 0.5948, 0.6943, 0.358], ["O", 0.2424, 0.058, 0.2552], ["O", 0.6431, 0.0121, 0.2886], ["O", 0.3908, 0.3336, 0.2333], ["O", 0.5146, 0.7246, 0.6871], ["O", 0.1482, 0.2199, 0.2856], ["O", 0.9893, 0.794, 0.3911], ["Si", 0.5022, 0.8611, 0.296], ["O", 0.9331, 0.5544, 0.3179], ["O", 0.5236, 0.5254, 0.3593], ["O", 0.13, 0.6914, 0.5078], ["O", 0.6639, 0.9762, 0.6516], ["Si", 0.1662, 0.9143, 0.2866], ["O", 0.9187, 0.9825, 0.8022], ["O", 0.2357, 0.8054, 0.4201], ["Si", 0.9631, 0.3535, 0.5872], ["O", 0.9177, 0.9786, 0.5601], ["O", 0.1172, 0.2888, 0.3764], ["O", 0.8039, 0.08, 0.4862], ["O", 0.0116, 0.9156, 0.6413], ["O", 0.343, 0.4501, 0.6819], ["Si", 0.0413, 0.1766, 0.3324], ["O", 0.7748, 0.874, 0.7182], ["O", 0.8913, 0.5166, 0.8271], ["O", 0.158, 0.7677, 0.2623], ["O", 0.2394, 0.9534, 0.3409], ["O", 0.9025, 0.1768, 0.3147], ["O", 0.6307, 0.47, 0.5469], ["O", 0.6838, 0.2279, 0.4604], ["Si", 0.2924, 0.2193, 0.2741], ["Zr", 0.7604, 0.23, 0.7475], ["Si", 0.9864, 0.6772, 0.2743], ["O", 0.0152, 0.5091, 0.6117], ["O", 0.7326, 0.7926, 0.6255], ["O", 0.3702, 0.9863, 0.8234], ["O", 0.1092, 0.3469, 0.5833], ["Si", 0.4894, 0.6738, 0.8226], ["Si", 0.1078, 0.3491, 0.4305], ["O", 0.4301, 0.5183, 0.7966], ["Si", 0.6721, 0.8426, 0.671], ["O", 0.6538, 0.6752, 0.2185], ["O", 0.4967, 0.3756, 0.7319], ["O", 0.4824, 0.6476, 0.8828], ["Si", 0.7672, 0.9219, 0.7754], ["O", 0.1545, 0.7261, 0.8293], ["O", 0.8535, 0.2275, 0.6222], ["Si", 0.9993, 0.673, 0.8071], ["O", 0.5639, 0.7513, 0.4094], ["Si", 0.6025, 0.2028, 0.4074], ["O", 0.0066, 0.6754, 0.7461], ["Si", 0.2679, 0.4752, 0.5745], ["O", 0.7626, 0.7723, 0.3506], ["Si", 0.9055, 0.8747, 0.3802], ["Si", 0.4788, 0.3999, 0.791], ["O", 0.6815, 0.272, 0.8059], ["Zr", 0.292, 0.689, 0.4672], ["Si", 0.3219, 0.8233, 0.8371], ["Si", 0.3353, 0.9236, 0.379], ["O", 0.3973, 0.749, 0.8079], ["O", 0.0022, 0.0226, 0.352], ["O", 0.6962, 0.1846, 0.3641], ["Zr", 0.0343, 0.767, 0.4608], ["O", 0.9354, 0.3891, 0.7222], ["O", 0.2273, 0.5116, 0.4306], ["O", 0.3882, 0.2613, 0.3245], ["O", 0.7019, 0.3707, 0.8983], ["O", 0.74, 0.0517, 0.7706], ["O", 0.3726, 0.0467, 0.6434], ["O", 0.366, 0.8213, 0.8958], ["O", 0.838, 0.625, 0.4804], ["O", 0.6535, 0.1914, 0.6849], ["O", 0.42, 0.829, 0.2436], ["O", 0.6695, 0.715, 0.5133], ["O", 0.5942, 0.1137, 0.5874], ["O", 0.8697, 0.7165, 0.5704], ["Si", 0.7962, 0.4467, 0.2826], ["Zr", 0.6592, 0.8563, 0.472], ["Si", 0.5352, 0.3897, 0.3451], ["O", 0.2676, 0.5806, 0.5328], ["O", 0.1542, 0.7661, 0.6474], ["Si", 0.7479, 0.6263, 0.528], ["O", 0.0996, 0.9529, 0.4875], ["O", 0.3766, 0.2392, 0.8112], ["O", 0.889, 0.3292, 0.5322], ["O", 0.9277, 0.9285, 0.8999], ["Si", 0.3571, 0.6004, 0.6789], ["Si", 0.7263, 0.41, 0.839], ["H", 0.3181, 0.781, 0.2447], ["H", 0.6951, 0.6204, 0.2293], ["H", 0.3573, 0.3358, 0.1999], ["H", 0.5938, 0.6705, 0.2457], ["H", 0.9647, 0.0183, 0.9159], ["H", 0.4586, 0.7083, 0.9015], ["H", 0.6896, 0.4348, 0.9194], ["H", 0.3547, 0.8822, 0.9188]]}, "structure_after_r2scan": {"lattice_angstrom": [[11.0, 0.0, 0.0], [-5.5, 9.526, 0.0], [0.0, 0.0, 26.625]], "sites_fractional": [["Mo", 0.1325, 0.6892, 0.0668], ["S", 0.8005, 0.3553, 0.0085], ["S", 0.8003, 0.356, 0.1256], ["Mo", 0.2998, 0.0235, 0.0669], ["S", 0.9663, 0.6892, 0.0078], ["S", 0.9664, 0.6902, 0.1252], ["Mo", 0.1324, 0.1885, 0.0663], ["S", 0.7987, 0.8554, 0.0082], ["S", 0.7996, 0.8558, 0.1254], ["Mo", 0.3, 0.5239, 0.0665], ["S", 0.9658, 0.1887, 0.0079], ["S", 0.9665, 0.1887, 0.1254], ["Mo", 0.4669, 0.8561, 0.0672], ["S", 0.1329, 0.523, 0.0079], ["S", 0.1334, 0.5232, 0.1255], ["Mo", 0.467, 0.3555, 0.0662], ["S", 0.1333, 0.0225, 0.0078], ["S", 0.1323, 0.0226, 0.1254], ["Mo", 0.633, 0.689, 0.0668], ["S", 0.2997, 0.3563, 0.0078], ["S", 0.2993, 0.3561, 0.1239], ["Mo", 0.7993, 0.0221, 0.0668], ["S", 0.4669, 0.6904, 0.0082], ["S", 0.4669, 0.6891, 0.1257], ["Mo", 0.6333, 0.189, 0.0669], ["S", 0.2999, 0.8568, 0.009], ["S", 0.2993, 0.8562, 0.1256], ["Mo", 0.8003, 0.5224, 0.0667], ["S", 0.467, 0.1888, 0.0079], ["S", 0.4668, 0.1896, 0.1255], ["Mo", 0.9661, 0.8561, 0.0664], ["S", 0.6338, 0.5226, 0.0078], ["S", 0.6331, 0.5214, 0.1249], ["Mo", 0.9669, 0.356, 0.0669], ["S", 0.6327, 0.0223, 0.0082], ["S", 0.6334, 0.0225, 0.1259], ["Zr", 0.0015, 0.0489, 0.494], ["Zr", 0.2116, 0.7112, 0.5807], ["Si", 0.297, 0.064, 0.8066], ["Si", 0.6977, 0.1213, 0.6351], ["O", 0.1273, 0.2489, 0.476], ["O", 0.3815, 0.4132, 0.5636], ["O", 0.4283, 0.1941, 0.5584], ["O", 0.7705, 0.2856, 0.2748], ["Si", 0.4929, 0.3582, 0.575], ["Si", 0.4043, 0.3328, 0.681], ["Si", 0.9968, 0.9227, 0.8432], ["O", 0.3432, 0.9088, 0.5617], ["O", 0.1655, 0.021, 0.8444], ["Si", 0.8353, 0.2355, 0.4798], ["O", 0.8721, 0.5555, 0.2352], ["O", 0.6554, 0.4355, 0.2999], ["O", 0.5906, 0.3323, 0.3924], ["Zr", 0.0621, 0.5759, 0.6924], ["Si", 0.4366, 0.0643, 0.5866], ["O", 0.8672, 0.9129, 0.436], ["O", 0.4511, 0.0619, 0.4101], ["O", 0.5356, 0.7307, 0.311], ["O", 0.3211, 0.5996, 0.6172], ["Si", 0.8941, 0.8459, 0.5997], ["O", 0.6599, 0.7802, 0.8023], ["O", 0.2484, 0.6056, 0.7101], ["O", 0.4268, 0.8708, 0.3455], ["O", 0.5153, 0.3682, 0.635], ["O", 0.4846, 0.831, 0.491], ["O", 0.9955, 0.8203, 0.2865], ["Zr", 0.2017, 0.9798, 0.6778], ["O", 0.9515, 0.763, 0.8297], ["O", 0.6393, 0.4716, 0.8169], ["O", 0.2376, 0.0012, 0.7513], ["O", 0.2637, 0.1843, 0.676], ["Si", 0.7583, 0.161, 0.3114], ["O", 0.9539, 0.3168, 0.4364], ["Si", 0.5916, 0.685, 0.3599], ["O", 0.2477, 0.0497, 0.255], ["O", 0.6564, 0.0064, 0.2896], ["O", 0.3898, 0.3252, 0.2316], ["O", 0.5222, 0.7195, 0.6863], ["O", 0.1515, 0.2098, 0.2859], ["O", 0.9937, 0.7912, 0.3914], ["Si", 0.5101, 0.8601, 0.297], ["O", 0.9327, 0.549, 0.3192], ["O", 0.5199, 0.5158, 0.36], ["O", 0.1408, 0.6881, 0.5065], ["O", 0.6729, 0.9671, 0.6468], ["Si", 0.1696, 0.9071, 0.2871], ["O", 0.9314, 0.9757, 0.7997], ["O", 0.243, 0.8014, 0.4198], ["Si", 0.972, 0.3495, 0.5861], ["O", 0.9152, 0.9672, 0.5591], ["O", 0.1263, 0.2756, 0.3779], ["O", 0.8077, 0.0746, 0.4868], ["O", 0.0206, 0.9099, 0.639], ["O", 0.3483, 0.4439, 0.6797], ["Si", 0.0449, 0.17, 0.3326], ["O", 0.7847, 0.8725, 0.7161], ["O", 0.9017, 0.5105, 0.8238], ["O", 0.1626, 0.7596, 0.2645], ["O", 0.2417, 0.95, 0.3418], ["O", 0.9138, 0.1859, 0.3159], ["O", 0.6393, 0.4624, 0.5468], ["O", 0.6901, 0.2259, 0.4607], ["Si", 0.2959, 0.2109, 0.2732], ["Zr", 0.7711, 0.2268, 0.7478], ["Si", 0.9898, 0.6704, 0.2746], ["O", 0.0246, 0.5055, 0.6101], ["O", 0.7392, 0.7784, 0.6255], ["O", 0.3791, 0.9809, 0.8247], ["O", 0.118, 0.3422, 0.5829], ["Si", 0.5021, 0.671, 0.8219], ["Si", 0.113, 0.3404, 0.4306], ["O", 0.439, 0.5148, 0.7955], ["Si", 0.6799, 0.8354, 0.6693], ["O", 0.6783, 0.6797, 0.2262], ["O", 0.4996, 0.3675, 0.7309], ["O", 0.5009, 0.6441, 0.8818], ["Si", 0.7795, 0.918, 0.7738], ["O", 0.1654, 0.7188, 0.828], ["O", 0.8625, 0.2233, 0.6211], ["Si", 0.011, 0.6689, 0.8058], ["O", 0.5591, 0.7406, 0.4118], ["Si", 0.6073, 0.1991, 0.4078], ["O", 0.0192, 0.6765, 0.7447], ["Si", 0.2764, 0.4708, 0.5733], ["O", 0.7596, 0.7596, 0.3537], ["Si", 0.9048, 0.8667, 0.3808], ["Si", 0.4867, 0.3956, 0.7899], ["O", 0.6892, 0.2669, 0.806], ["Zr", 0.3017, 0.6836, 0.4655], ["Si", 0.3318, 0.8178, 0.8382], ["Si", 0.3408, 0.923, 0.3793], ["O", 0.4112, 0.7479, 0.8086], ["O", 0.9934, 0.0118, 0.3504], ["O", 0.6983, 0.1738, 0.3654], ["Zr", 0.0401, 0.7598, 0.4603], ["O", 0.9433, 0.3869, 0.7206], ["O", 0.23, 0.5039, 0.4295], ["O", 0.3947, 0.2543, 0.323], ["O", 0.715, 0.3816, 0.897], ["O", 0.7551, 0.0504, 0.7707], ["O", 0.3813, 0.0421, 0.6434], ["O", 0.3706, 0.8093, 0.8968], ["O", 0.8437, 0.6156, 0.4789], ["O", 0.6623, 0.1795, 0.6852], ["O", 0.4287, 0.8317, 0.2445], ["O", 0.6746, 0.705, 0.5129], ["O", 0.6031, 0.1122, 0.5871], ["O", 0.8788, 0.7096, 0.5685], ["Si", 0.7983, 0.4422, 0.2826], ["Zr", 0.6633, 0.8495, 0.474], ["Si", 0.5387, 0.3849, 0.3443], ["O", 0.2738, 0.5737, 0.5311], ["O", 0.1632, 0.7623, 0.6458], ["Si", 0.755, 0.618, 0.5268], ["O", 0.1008, 0.944, 0.4881], ["O", 0.388, 0.2359, 0.8116], ["O", 0.8988, 0.3268, 0.531], ["O", 0.9317, 0.9207, 0.898], ["Si", 0.3647, 0.5953, 0.6776], ["Si", 0.7365, 0.4093, 0.8371], ["H", 0.3268, 0.7796, 0.2449], ["H", 0.6576, 0.5837, 0.2272], ["H", 0.3487, 0.3322, 0.2003], ["H", 0.6105, 0.6831, 0.2483], ["H", 0.9439, 0.0075, 0.9111], ["H", 0.4738, 0.6994, 0.9022], ["H", 0.6739, 0.4282, 0.9149], ["H", 0.3431, 0.8524, 0.9225]]}, "definitions": "The barrier for holes is the channel's valence edge less the insulator's, and that for electrons is the insulator's conduction edge less the channel's. By our own rule, the glass's valence edge passes over one filled level for every 20 anions, which in oxides usually puts it 0.2 to 0.7 eV under the highest, and with nitrogen can put it further. Its conduction edge passes over up to as many empty levels that are spread over fewer than ten atoms.", "run_times": ["r²SCAN and HSE06 on the channel in our DFT code, 2 runs (3 to 12 atoms): 8 to 30 s each on 16 vCPUs (AMD EPYC, Intel Xeon).", "melt, quench and vibrations of the glass with PET-MAD, 6 runs (105 atoms): 2,096 to 2,919 s each on 4 vCPUs (AMD EPYC).", "r²SCAN relaxation of the glass in our DFT code, 6 runs (105 atoms): 147 to 298 s each on 16 vCPUs (AMD EPYC, Intel Xeon).", "levels of the glass in our DFT code, once with HSE06 and twice with dielectric-dependent PBE0, 6 runs (105 atoms): 172 to 448 s each on 16 vCPUs (AMD EPYC, Intel Xeon).", "melt and quench of the film with PET-MAD, 16 runs (132 atoms): 1,744 to 2,681 s each on 4 vCPUs (AMD EPYC).", "relaxation of the sheet on the film with PET-MAD and D3, 16 runs (168 atoms): 246 to 754 s each on 4 vCPUs (AMD EPYC, Intel Xeon).", "r²SCAN+rVV10 relaxation of the stack in our DFT code, 16 runs (168 atoms): 66 to 124 s each on 16 vCPUs (AMD EPYC, Intel Xeon)."]}